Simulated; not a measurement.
{"formula": "In7GaO12", "space_group": "C2/c", "property": "barrier to an ion's migration", "of": {"ion": "O", "charge": -2, "mechanism": "vacancy", "path": "the easiest"}, "method": {"name": "r²SCAN in a supercell, on paths from nudged elastic bands in the learned potential PET-MAD", "program": "The DFT code, with UPET 0.3.1 and ASE 3.30 for the paths", "known_error": "For doubly charged ions in crystals without moments we have compared only four barriers with measurements, which plain r²SCAN missed by 0.1 to 0.3 eV, three of them too low."}, "notes": ["The barrier is the least energy, above the lowest form of one isolated vacancy, at which the hops that were found join into an endless path. The energy to make the vacancy, its binding to other defects, and zero-point motion are left out.", "The supercell has 80 atoms and repeats every 10.0 Å, with the crystal's lattice held. The vacancy is made by removing O²⁻, against a uniform background charge, so no polaron goes with it.", "The potential's own figures and the neighbours at the saddle come from structures that the learned potential PET-MAD relaxed and DFT didn't. The potential was trained on r²SCAN, and has no notion of charge.", "The limiting hop is that of DFT's path, and needn't be the one that sets the potential's own barrier.", "An element's sites are numbered in the order in which the structure lists them.", "The search follows a limited number of forms and hops, and can miss a lower path.", "Fixed settings of the search for hops, unless a run says otherwise: BFGS relaxes the defect's forms to 0.015 eV/Å or for 150 steps, whichever comes first. Each hop is first relaxed halfway along, in up to 5 of the roomiest ways past the atoms in between. Only hops that may bear on a barrier, and a few more, get a band, by one of those ways. Another way gets one only if its middle lies below that band's top, so a lower way can be missed. A band starts with 5 to 9 images between its ends, and has springs of 1 eV/Å² and the improved tangent. FIRE moves it to 0.3 eV/Å or for 25 steps, and then, with its top image climbing and looser limits for the others, to 0.04 eV/Å or for 80 steps. A band that passes a resting place is split there. A top image that hasn't settled is then moved on its own, by BFGS. A hop is given up if its ends relax to other places, if over 0.12 eV/Å is left on its top image, or if an atom jumps over 2.2 Å between images. In a larger cell BFGS relaxes each form and saddle to 0.01 eV/Å or for 110 steps, with a saddle kept from moving along its band. Any band still running 120 minutes into the search is stopped, and so is any relaxation at 180 minutes.", "Fixed settings of DFT's correction of a hop: it takes up to 10 quasi-Newton steps, which start from the potential's force constants and move no atom over 0.2 Å. They end once the next is predicted to change the energy by under 0.02 eV, or 0.06 after the last that is allowed, and that change is added. A saddle whose first forces reach 0.15 eV/Å (rms) is also tested by a step off it, if any step is left.", "The remaining notes are on the crystal's structure and ground state.", "The gap of an oxide of Zn, Cd, In or tetravalent Sn in r²SCAN is often half the real one."], "caution": "Some of these results are doubtful; see the notes after them.", "values": {"barrier_eV": 0.99, "path_crosses_the_crystal": "along [101]", "hops_calculated_in_DFT": [{"between": "O4 and O2", "length_Å": 2.85, "saddle_above_the_lowest_form_eV": 0.85}, {"between": "O3 and O1", "length_Å": 2.69, "saddle_above_the_lowest_form_eV": 0.96}, {"between": "O4 and O6", "length_Å": 2.93, "saddle_above_the_lowest_form_eV": 0.99}, {"between": "O1 and O1", "length_Å": 2.96, "direction": "in the ac plane", "saddle_above_the_lowest_form_eV": 0.99}, {"between": "O1 and O6", "length_Å": 2.81, "saddle_above_the_lowest_form_eV": 1.0}, {"between": "O3 and O4", "length_Å": 2.7, "saddle_above_the_lowest_form_eV": 1.05}, {"between": "O2 and O2", "length_Å": 2.9, "direction": "along a", "saddle_above_the_lowest_form_eV": 1.07}, {"between": "O4 and O1", "length_Å": 3.05, "direction": "along ⟨111⟩", "saddle_above_the_lowest_form_eV": 1.11}], "energy_above_the_lowest_form_eV": {"O3": 0.0, "O1": 0.13, "O4": 0.14}, "neighbours_of_the_moving_ion": {"at_the_limiting_saddle": "2 In at 2.00 to 2.31 Å and 1 Ga at 2.56 Å", "nearest_other_atom_there": "O at 2.57 Å", "nearest_In_there_had_they_not_moved": "1.89 to 2.44 Å", "nearest_In_when_it_is_on_its_lattice_site": "3 at 2.13 to 2.24 Å"}, "by_the_learned_potential_alone": {"barrier_without_size_correction_eV": 1.04, "energies_along_the_limiting_hop_without_size_correction_eV": [0.16, 0.38, 0.85, 1.03, 0.81, 0.37, 0.14], "limiting_hop_bows_by_Å": 0.5}}, "structure": {"cell": {"a": 14.171, "b": 10.045, "c": 10.043, "beta": 134.84}, "sites": [["In", "4a", 0, 0, 0], ["In", "4e", 0, 0.2204, 0.25], ["In", "4e", 0, 0.7093, 0.25], ["In", "8f", 0.2148, 0.2512, 0.7178], ["In", "8f", 0.2446, 0.4973, 0.5299], ["Ga", "4b", 0, 0.5, 0], ["O", "8f", 0.0841, 0.3729, 0.4545], ["O", "8f", 0.098, 0.1341, 0.7419], ["O", "8f", 0.1269, 0.3665, 0.0392], ["O", "8f", 0.1336, 0.4155, 0.7617], ["O", "8f", 0.1346, 0.1396, 0.2293], ["O", "8f", 0.1398, 0.0983, 0.5065]], "relaxed_in": "r²SCAN", "starting_structure": "an ordered model of a disordered alloy, made by putting other elements into a structure from the Materials Project or the Crystallography Open Database and relaxing it with the learned potential PET-OMat"}, "ground_state": {"method": "r²SCAN", "program": "dft", "energy_above_hull_meV_per_atom": 19, "magnetic_order": "none"}, "notes_on_the_results": {"notes": ["As the potential relaxes it in this supercell, without DFT, the vacancy is lowest at O3. It is 0.13 eV higher at O4, 0.16 eV higher at O1, 0.41 eV higher at O2 and 0.44 eV higher at O6.", "For the lowest vacancy, the limiting saddle, the other forms and 6 of the other saddles, DFT's energy is that of a structure which the potential relaxed and DFT didn't, since DFT's forces on it were already small. The path also needs 2 other kinds of hop, with lower saddles, which this calculation left to the potential.", "The barrier isn't corrected for the strain between the defect and its periodic copies, which is often worth 0.1 eV. The potential's correction, from a cell of 320 atoms (17.4 Å), wasn't applied, since its energies shift there against each other by up to 0.13 eV, which for an anion's vacancy may come from a change of its charge in the potential, and not from strain. By a sum over point charges, the charge's interaction with its copies makes the barrier too high by about 0.5 eV divided by the static permittivity, which wasn't calculated.", "On the potential's vacancy and saddle, r²SCAN found forces of 0.06 eV/Å (rms), for which the change from relaxing, under 0.02 eV, was only estimated.", "Of 39 candidate hops, the potential has a finished band for 21. With no correction for the cell's size, it has the limiting hop's top at 1.03 eV. The lowest hops that this calculation left to the potential are one from O3 to O4, of 2.90 Å, with its top at 0.68 eV; one from O3 to O2, of 2.82 Å in the ac plane, at 0.74 eV; one from O3 to O5, of 2.93 Å, at 0.97 eV. Those with no finished band include one from O4 to O5, of 3.27 Å, whose roughly relaxed middle lies at 1.60 eV.", "By the potential alone, on structures that it relaxed and with its size corrections, joining hops into one network in the (1 0 −1) plane takes no more than its own easiest path.", "Joining hops into one network in all three directions takes 1.10 eV, by a calculation that rests partly on structures which only the potential relaxed.", "In the supercell the potential has 1.04 eV for the saddle that limits its own easiest path, and on the same structures, with no atom moved, a second potential, PET-OMat, has 1.01 eV."]}, "run_times": {"this_property": ["The learned potential PET-MAD, relaxations and nudged elastic bands for a vacancy's hops, then single points of the smaller cell in PET-OMat (79 atoms, at least 21 paths, minima and saddles relaxed again with 319 atoms): 16 min on 16 vCPUs (Intel Xeon).", "The learned potential PET-MAD, finite-difference Hessian to precondition DFT's steps, 11 runs (79 atoms): 90 s to 1.9 min each on 4 vCPUs (AMD EPYC), summing to 19 min.", "r²SCAN single point, 12 runs (79 atoms, 1 k-point, charged cell): 22 to 29 s each on 4 vCPUs (AMD EPYC), summing to 5.1 min.", "Together these used 5.9 vCPU-hours."]}}